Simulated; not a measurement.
{"series": "Exchange of hydroxide, oxide or water for C₂H₄O₂, to give Zr(IV) with n × acetate, at a net charge of +2", "what_changes": "the number of ligands, n", "about": "These values are gathered from the members' own records, and the series may have further members that aren't given here. A pair of members is compared in the methods that have both. The methods disagree on it if two put it in opposite orders, each by more than any stated margin, and it's otherwise too close to tell if one is within that margin. Signs are counted likewise. A percentage is null where the mean size is within the margin. Agreement between methods doesn't show that they're right.", "quantities": [{"quantity": "log₁₀ K of exchange, with 12 outer waters", "methods_and_checks": ["Single points in def2-TZVPD and SMD water, with any CCSD(T) in a local approximation (DLPNO) and near its basis limit, on B3LYP-D4's structures and vibrations of the lowest forms that a learned potential proposed, at 25 °C. Any CCSD(T) has ωB97M-V's outer waters. All methods share their arrangements, which scatter by about 6 kJ/mol a solute, so small differences between members may be chance. We found too few measured constants of this sort to check it. As a rough guide, this is the check of our binding constants. Against 553 binding constants that were measured, or follow from measured constants, ωB97M-V's values with 12 outer waters were 2.5 powers of ten off on average (50% of their mean size), with a mean error of +1.8."], "members": [{"member": "n = 1", "note": "[Zr(OH)₂(H₂O)₆]²⁺ + C₂H₄O₂ ⇌ [Zr(C₂H₃O₂)(OH)(H₂O)₅]²⁺ + 2 H₂O.", "ωB97M-V": 3.3, "PBE0-D3(BJ)": 4.6, "r²SCAN-D4": 3.2, "CCSD(T)": 3.5}, {"member": "n = 2", "note": "[Zr(C₂H₃O₂)(OH)(H₂O)₅]²⁺ + C₂H₄O₂ ⇌ [Zr(C₂H₃O₂)₂(H₂O)₄]²⁺ + 2 H₂O.", "ωB97M-V": 1.6, "PBE0-D3(BJ)": 2.7, "r²SCAN-D4": 2.0, "CCSD(T)": 2.4}], "agreement": {"margin": 0.5, "all methods": {"on_each_member's_sign": {"agree": 2, "disagree": 0}, "on_each_pair's_order": {"agree": 1, "disagree": 0}}, "PBE0-D3(BJ) against ωB97M-V": {"on_each_member's_sign": {"agree": 2, "disagree": 0}, "on_each_pair's_order": {"agree": 1, "disagree": 0}, "mean_difference": 1.2, "mean_absolute_difference_as_percent_of_the_mean_size": 49.0, "mean_absolute_difference_in_changes_between_members_as_percent_of_their_mean_size": 11.8}, "r²SCAN-D4 against ωB97M-V": {"on_each_member's_sign": {"agree": 2, "disagree": 0}, "on_each_pair's_order": {"agree": 1, "disagree": 0}, "mean_difference": 0.15, "mean_absolute_difference_as_percent_of_the_mean_size": 10.2, "mean_absolute_difference_in_changes_between_members_as_percent_of_their_mean_size": 29.4}, "CCSD(T) against ωB97M-V": {"on_each_member's_sign": {"agree": 2, "disagree": 0}, "on_each_pair's_order": {"agree": 1, "disagree": 0}, "mean_difference": 0.5, "mean_absolute_difference_as_percent_of_the_mean_size": 20.4, "mean_absolute_difference_in_changes_between_members_as_percent_of_their_mean_size": 35.3}}}, {"quantity": "log₁₀ K of exchange, with no outer waters", "methods_and_checks": ["Single points in def2-TZVPD and SMD water, with any CCSD(T) in a local approximation (DLPNO) and near its basis limit, on B3LYP-D4's structures and vibrations of the lowest forms that a learned potential proposed, at 25 °C. Each species' form was chosen by ωB97M-V, allowing for outer waters, and so needn't be its lowest without them, or in another method. We found too few measured constants of this sort to check it. As a rough guide, this is the check of our binding constants. Against 553 binding constants that were measured, or follow from measured constants, ωB97M-V's values with no outer waters were 9.3 powers of ten off on average (185% of their mean size), with a mean error of +9.3."], "members": [{"member": "n = 1", "note": "[Zr(OH)₂(H₂O)₆]²⁺ + C₂H₄O₂ ⇌ [Zr(C₂H₃O₂)(OH)(H₂O)₅]²⁺ + 2 H₂O.", "ωB97M-V": 5.0, "PBE0-D3(BJ)": 5.1, "r²SCAN-D4": 4.5, "LC-ωPBE-D3(BJ)": 5.8, "CCSD(T)": 5.2}, {"member": "n = 2", "note": "[Zr(C₂H₃O₂)(OH)(H₂O)₅]²⁺ + C₂H₄O₂ ⇌ [Zr(C₂H₃O₂)₂(H₂O)₄]²⁺ + 2 H₂O.", "ωB97M-V": 2.0, "PBE0-D3(BJ)": 2.3, "r²SCAN-D4": 1.9, "LC-ωPBE-D3(BJ)": 2.8, "CCSD(T)": 2.8}], "agreement": {"margin": 0.5, "all methods": {"on_each_member's_sign": {"agree": 2, "disagree": 0}, "on_each_pair's_order": {"agree": 1, "disagree": 0}}, "PBE0-D3(BJ) against ωB97M-V": {"on_each_member's_sign": {"agree": 2, "disagree": 0}, "on_each_pair's_order": {"agree": 1, "disagree": 0}, "mean_difference": 0.2, "mean_absolute_difference_as_percent_of_the_mean_size": 5.7, "mean_absolute_difference_in_changes_between_members_as_percent_of_their_mean_size": 6.7}, "r²SCAN-D4 against ωB97M-V": {"on_each_member's_sign": {"agree": 2, "disagree": 0}, "on_each_pair's_order": {"agree": 1, "disagree": 0}, "mean_difference": -0.3, "mean_absolute_difference_as_percent_of_the_mean_size": 8.6, "mean_absolute_difference_in_changes_between_members_as_percent_of_their_mean_size": 13.3}, "LC-ωPBE-D3(BJ) against ωB97M-V": {"on_each_member's_sign": {"agree": 2, "disagree": 0}, "on_each_pair's_order": {"agree": 1, "disagree": 0}, "mean_difference": 0.8, "mean_absolute_difference_as_percent_of_the_mean_size": 22.9, "mean_absolute_difference_in_changes_between_members_as_percent_of_their_mean_size": 0.0}, "CCSD(T) against ωB97M-V": {"on_each_member's_sign": {"agree": 2, "disagree": 0}, "on_each_pair's_order": {"agree": 1, "disagree": 0}, "mean_difference": 0.5, "mean_absolute_difference_as_percent_of_the_mean_size": 14.3, "mean_absolute_difference_in_changes_between_members_as_percent_of_their_mean_size": 20.0}}}, {"quantity": "the product's shortest bond from the centre to that ligand, in Å", "methods_and_checks": ["B3LYP-D4 in C-PCM water, with no outer waters. Each species' form was chosen by ωB97M-V, allowing for outer waters, and so needn't be its lowest without them, or in another method."], "members": [{"member": "n = 1", "note": "In [Zr(C₂H₃O₂)(OH)(H₂O)₅]²⁺.", "B3LYP-D4": 2.225}, {"member": "n = 2", "note": "In [Zr(C₂H₃O₂)₂(H₂O)₄]²⁺.", "B3LYP-D4": 2.212}]}]}